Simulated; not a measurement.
{"formula": "Pd8CuAu3", "space_group": "P1", "property": "Bader charges", "method": {"name": "r²SCAN, with Bader's analysis of the density", "program": "our DFT code", "known_error": "In our tests on over 100 crystals, our DFT code's and VASP's mean charges of an element differed by 0.01 e in the median, and by about 0.3 e at most, in perchlorates, where our DFT code's match a calculation with all the electrons."}, "notes": ["Sites are numbered by element in the order of the structure's list, and are given only where an element's atoms differ by 0.05 e or more.", "A Bader charge is not an oxidation state: in a salt it's usually smaller, and in an alloy it also counts how the atoms share the space.", "Our own script averages the atoms' charges, and gives any maximum of the density on a bond between two like atoms of a non-metal or metalloid to those atoms.", "Electrons between the atoms, as in an electride, count as an atom's unless the density has a maximum there.", "The values leave out spin–orbit coupling."], "caution": "The crystal's structure or ground state is in some doubt; see the notes after the results.", "structure": {"cell": {"a": 4.832, "b": 6.256, "c": 6.83, "alpha": 68.2, "beta": 89.98, "gamma": 74.78}, "sites": [["Pd", "1a", 0, 0, 0], ["Pd", "1a", 0.0723, 0.2551, 0.5771], ["Pd", "1a", 0.167, 0.4976, 0.1688], ["Pd", "1a", 0.2451, 0.7521, 0.7504], ["Pd", "1a", 0.3233, 0.0116, 0.3277], ["Pd", "1a", 0.4171, 0.2502, 0.9213], ["Pd", "1a", 0.4935, 0.505, 0.4955], ["Pd", "1a", 0.5782, 0.7478, 0.0859], ["Cu", "1a", 0.7433, 0.2563, 0.2486], ["Au", "1a", 0.6563, 0.0104, 0.6623], ["Au", "1a", 0.8303, 0.4945, 0.842], ["Au", "1a", 0.9099, 0.7608, 0.4103]], "relaxed_in": "r²SCAN", "starting_structure": "a calculated one from the Alexandria database"}, "values": {"mean_charges_e": {"Pd": 0.01, "Cu": 0.36, "Au": -0.15}, "charges_of_unlike_sites_e": {"Pd1": 0.02, "Pd2": 0.02, "Pd3": -0.02, "Pd4": 0.05, "Pd5": -0.01, "Pd6": 0.01, "Pd7": 0.02, "Pd8": 0.01}, "mean_basin_volumes_Å3": {"Pd": 15.1, "Cu": 11.4, "Au": 17.1}}, "ground_state": {"method": "r²SCAN", "program": "our DFT code", "energy_above_hull_meV_per_atom": 18, "magnetic_order": "ferromagnetic", "kind_of_order_is_decided_in_this_method": false}, "notes_on_the_results": {"notes": ["The remaining notes are on the crystal's structure and ground state.", "The magnetic order is undecided, since the lowest states are too close to rank with confidence. DFT often gives a metal weak moments that the real one lacks, so this one's may not be real."]}, "run_times": {"this_property": ["Our DFT code, r²SCAN single point with Bader charges (12 atoms, 560 k-points, spin-polarised): 6.0 min on 16 vCPUs (AMD EPYC)."]}}